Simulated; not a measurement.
{"formula": "Sc2PtCu2AuAl2", "space_group": "P-4m2", "property": "orbital make-up of the electronic states", "method": {"name": "r²SCAN, with Löwdin's projections of the states", "program": "our DFT code", "known_error": "In our tests on 61 crystals, our DFT code and VASP agreed within 0.05 eV on a centre and 1 point on a share nine times in ten, but another choice of orbitals often changes a share by 10 to 60% of itself, and typically moves a centre by 0.1 eV, or by 0.3 for an early metal's d and 0.7 for a metal's p."}, "notes": ["Our DFT code projects the states on free atoms' orbitals, made orthogonal by Löwdin's method, and our own script averages over energy, so counts and shares are approximate.", "A shell's centre is the mean energy of the middle 80% of its filled states, over all its element's atoms, and its marks are the means around their 10% and 90% points. Its count includes its share of the bonds, so a formally empty shell has one too.", "Energies are from the Fermi level, and states are counted down to −12 eV, or −17 for Sc 3d and Al 3p. A shell may have gaps between its marks, so its centre is a mean and needn't be a level. Weight in a distant band can pull a mark far out, and the centre too.", "Densities of states are of both spins, and are converged to about 5%, except beside narrow peaks and in dips. Those at the Fermi level are averaged over about 0.1 eV, so beside a steep edge they take in its tail.", "The rest of the states lies in shells that aren't named, such as most elements' outer s, or in no orbital, as between the atoms. Most metals' empty p shells aren't projected on, so their neighbours' counts and shares take in part of that weight.", "The d shell of Sc is wide enough to take in part of the neighbours' states, so its weight in the filled states and at the Fermi level can be too high.", "These states are calculated without spin–orbit coupling, which would split Au 5d and Pt 5d."], "values": {"filled_shells": {"Sc 3d": {"electrons_per_atom": 2.0, "centre_eV": -2.62, "lower_mark_eV": -6.1, "upper_mark_eV": -0.3}, "Pt 5d": {"electrons_per_atom": 9.0, "centre_eV": -4.01, "lower_mark_eV": -5.2, "upper_mark_eV": -2.2}, "Cu 3d": {"electrons_per_atom": 9.7, "centre_eV": -3.26, "lower_mark_eV": -4.2, "upper_mark_eV": -2.5}, "Au 5d": {"electrons_per_atom": 9.5, "centre_eV": -5.67, "lower_mark_eV": -6.5, "upper_mark_eV": -4.1}, "Al 3p": {"electrons_per_atom": 2.7, "centre_eV": -3.37, "lower_mark_eV": -6.5, "upper_mark_eV": -0.6}}, "states_at_the_fermi_level_per_eV_per_atom": 0.47, "mean_states_per_eV_per_atom_in_ranges_from_the_fermi_level": {"−1.5 to 0 eV": 0.46, "−0.3 to 0 eV": 0.46, "0 to 0.3 eV": 0.45, "0 to 1.5 eV": 0.3}, "shares_at_the_fermi_level_percent": {"Sc 3d": 43, "Al 3p": 23, "Cu 3d": 8, "Pt 5d": 7, "Au 5d": 3, "the rest": 15}, "states_at_the_fermi_level_per_eV_per_atom_of_its_element": {"Sc 3d": 0.82, "Pt 5d": 0.28, "Cu 3d": 0.15, "Au 5d": 0.11, "Al 3p": 0.44}}, "structure": {"cell": {"a": 4.461, "c": 6.333}, "sites": [["Sc", "2g", 0, 0.5, 0.2462], ["Pt", "1a", 0, 0, 0], ["Cu", "1b", 0.5, 0.5, 0], ["Cu", "1d", 0, 0, 0.5], ["Au", "1c", 0.5, 0.5, 0.5], ["Al", "2g", 0, 0.5, 0.7579]], "relaxed_in": "r²SCAN", "starting_structure": "a calculated one from the Open Quantum Materials Database"}, "ground_state": {"method": "r²SCAN", "program": "our DFT code", "energy_above_hull_meV_per_atom": 70, "magnetic_order": "none"}, "notes_on_the_results": {"notes": ["Within 1.5 eV of the Fermi level the density of states, per eV and atom and averaged over about 0.1 eV, is highest (0.50) at −1.40 eV. Within 1.5 eV of the Fermi level it is lowest (0.18) at +0.65 eV."]}, "run_times": {"this_property": ["Our DFT code, r²SCAN single point with density of states (8 atoms, 384 k-points, 2,475-point k-mesh for the density of states): 23 s on 16 vCPUs (AMD EPYC)."]}}